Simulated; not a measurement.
{"formula": "YMg3Rh8", "space_group": "R3m", "property": "Bader charges", "method": {"name": "r²SCAN, with Bader's analysis of the density", "program": "our DFT code", "known_error": "In our tests on over 100 crystals, our DFT code's and VASP's mean charges of an element differed by 0.01 e in the median, and by about 0.3 e at most, in perchlorates, where our DFT code's match a calculation with all the electrons."}, "notes": ["Sites are numbered by element in the order of the structure's list, and are given only where an element's atoms differ by 0.05 e or more.", "A Bader charge is not an oxidation state: in a salt it's usually smaller, and in an alloy it also counts how the atoms share the space.", "Our own script averages the atoms' charges, and gives any maximum of the density on a bond between two like atoms of a non-metal or metalloid to those atoms.", "Electrons between the atoms, as in an electride, count as an atom's unless the density has a maximum there."], "structure": {"cell": {"a": 5.169, "c": 25.343}, "sites": [["Y", "3a", 0, 0, 0], ["Mg", "3a", 0, 0, 0.1286], ["Mg", "3a", 0, 0, 0.4984], ["Mg", "3a", 0, 0, 0.6186], ["Rh", "3a", 0, 0, 0.3121], ["Rh", "3a", 0, 0, 0.8125], ["Rh", "9b", 0.1664, 0.8336, 0.3968], ["Rh", "9b", 0.1675, 0.8325, 0.8947]], "relaxed_in": "r²SCAN", "starting_structure": "a calculated one from the Alexandria database"}, "values": {"mean_charges_e": {"Y": 1.73, "Mg": 1.62, "Rh": -0.82}, "charges_of_unlike_sites_e": {"Rh1": -0.81, "Rh2": -0.83, "Rh3": -0.79, "Rh4": -0.86}, "mean_basin_volumes_Å3": {"Y": 14.2, "Mg": 6.1, "Rh": 20.4}}, "ground_state": {"method": "r²SCAN", "program": "our DFT code", "energy_above_hull_meV_per_atom": 40, "magnetic_order": "none"}, "run_times": {"this_property": ["Our DFT code, r²SCAN single point with Bader charges (12 atoms, 500 k-points): 30 s on 4 vCPUs (AMD EPYC)."]}}